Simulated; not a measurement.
{"property": "formation energy and charge levels of a defect in a 2D semiconductor or insulator", "host": "monolayer PtSe₂ (1T)", "formula": "PtSe2", "defect": "an interstitial of B inside the layer", "symbol": "B_i", "series": ["Interstitials in monolayer PtSe₂, with what is put in changing", "Monolayers with B as an interstitial, with the host changing"], "method": "Plane-wave PAW DFT in our DFT code, on a free-standing monolayer that repeats only in its plane, with no symmetry and no vibrations. r²SCAN+rVV10 made 98 rough relaxations in a cell of 36 sites at one k-point, from different sites, remade bonds, random moves and net spins, and from the lowest neutral shapes among 120 relaxations in the learned potential PET-MAD and in another. r²SCAN+rVV10 relaxed the lowest few at each charge in the main cell of 75 sites at Γ, and HSE06, which has no dispersion here, relaxed the lowest few of those, and each charge's shape at the next. r²SCAN+rVV10 also tried HSE06's lowest. rev-vdW-DF2 relaxed only r²SCAN+rVV10's lowest, or failing that HSE06's. Each of these three functionals has its own lattice, which is held. Forces were brought under 0.025 eV/Å. The charges from −2 to +2 were tried. The screened hybrid is a single point on HSE06's structure. It is r²SCAN with a share of exact exchange that follows the sheet's calculated screening, from 6% at short range to 100% at long range. Spin–orbit coupling is only in the values that name it, which are single points with any moment along the normal. Each listed charge's lowest state in the main cell was tested by our DFT code's search for lower electronic states. A charged cell is corrected to a lone defect by our own form of the dielectric-slab correction (after Komsa and others, Phys. Rev. X 4, 031044), with r²SCAN+rVV10's static polarisabilities and the far atoms' potentials.", "lab_check_and_known_error": "This kind missed its lab check for levels, sites and ionisation energies, and passed it for the type of doping. The levels were measured by tunnelling in Mo and W dichalcogenides on substrates, while these sheets are free, and are themselves uncertain by 0.1 to 0.35 eV. With spin–orbit shifts added, HSE06's one-electron levels missed 21 measured depths by 0.30 eV on average (14% of the gap, against a mark of 10%), mostly by being shallower, and ordered 87% of clearly different pairs rightly. Its charge transition levels missed 12 by 0.29 eV (15%), the screened hybrid's by 0.27 (14%), and both ordered only 55% rightly. HSE06 had the measured type of doping in 24 of 26 cases, and the site, shape or spin in 10 of 14, some of them measured on thicker crystals, and two hosts' ionisation energies missed by 3% on average. Before doubtful measurements were set aside those were 25 of 29, 10 of 15 and, for three hosts, 6%. No formation energy was checked against a measurement. In r²SCAN+rVV10, and mostly in Mo and W dichalcogenides, a cell about twice as large moved formation energies and levels by 0.02 eV on average (under 1% of the mean energy or gap), though a shallow carrier's can move by 0.2. In that functional VASP repeated 49 formation energies to 0.02 eV on average (0.7% of their mean size), and 99 levels to under 0.01 eV (0.3% of the gap). In 59 cases from across this kind, a search with three times the starts found an HSE06 state that was over 0.1 eV lower (4% of a typical gap) at 10 of 195 charges, by up to 0.85 eV, though at none in a Mo or W dichalcogenide.", "definitions": "A defect counts as named while its guests stay near their sites and no other atom leaves its own by most of a bond. Other defects of the same atoms, such as swaps, weren't searched in full. Charge transition levels are thermodynamic, between the lowest shapes and spins found at each charge, and include the weakly screened energy of charging a sheet in vacuum. Of the band gaps, only the screened hybrid's and G₀W₀'s have that energy too, so a level just beyond another method's edge (a negative depth) can be inside a free sheet's gap. The screened hybrid's depths can be a few tenths of an eV too large, as its gap is mostly wider than G₀W₀'s and lacks spin–orbit coupling. A substrate or a dielectric would narrow the gap, and make donors and acceptors shallower. A carrier spreads over the cell if its mean weight on the outer half of the atoms is over 60% of that on all. A charge that is only such a carrier isn't counted, and a method that doesn't hold a charge has no value for its levels. A defect that is positive at mid-gap acts as a donor, and one that is negative as an acceptor, while a neutral one may still be a deep trap. There two charges are given where a level lies within 0.1 eV, and a neutral defect's spread carrier counts as given up. The screening length is 2π times the in-plane polarisability. One-electron levels are Kohn–Sham eigenvalues above that method's valence band, aligned by the far atoms with no charge correction. They're among the ten bands on either side of the last filled one, less those that spread over the cell. Without spin or spin–orbit coupling each holds two electrons. HSE06's solid reservoirs have r²SCAN+rVV10's cells, which are scaled to its own minimum unless they hold layers, chains or molecules. In a limit that is rich in one of the host's elements, the monolayer sets the other's, and no further compound is considered. A method in which the monolayer is unstable against its elements has no such limits. Heights count from the bent sheet, and nearest atoms are in Å from the defect's middle, with z along the normal. Moments are Hirshfeld's. A small v is a vacancy.", "notes": ["HSE06 suits metals poorly, so its formation energies that rest on metallic Pt are less sure, though the levels don't rest on that. In HSE06, r²SCAN+rVV10 and rev-vdW-DF2 that metal has a cohesion of about 4.9, 6.1 and 5.9 eV an atom.", "In r²SCAN+rVV10 the level to the charge +2 lies well inside the valence band, and isn't listed.", "At the charge -2, r²SCAN+rVV10 didn't hold a further electron at the defect."], "host_values": {"lattice_constants_Å": {"HSE06": [3.692], "r²SCAN+rVV10": [3.684], "rev-vdW-DF2": [3.719]}, "bonds_in_HSE06_Å": {"Pt–Se": [2.5]}, "band_gap_eV": {"HSE06": 1.98, "screened hybrid": 2.47, "r²SCAN+rVV10": 1.57, "rev-vdW-DF2": 1.3, "r²SCAN+rVV10 with spin–orbit coupling": 1.4, "G₀W₀ from r²SCAN, on HSE06's structure": 2.35}, "valence_band_from_the_vacuum_eV": {"HSE06": -6.13, "screened hybrid": -6.44, "r²SCAN+rVV10": -5.95, "rev-vdW-DF2": -5.86, "r²SCAN+rVV10 with spin–orbit coupling": -5.75}, "static_screening_length_in_r²SCAN+rVV10_Å": 45.9, "formation_energy_eV_per_formula_unit": {"HSE06": -1.55, "r²SCAN+rVV10": -1.06, "rev-vdW-DF2": -0.88}}, "formation_energy_when_neutral_eV": {"from α-B": {"HSE06": 1.34, "r²SCAN+rVV10": 1.24, "rev-vdW-DF2": 1.24}}, "energy_released_as_the_free_neutral_atom_joins_the_sheet_eV": {"HSE06": 4.87, "r²SCAN+rVV10": 5.05, "rev-vdW-DF2": 4.95}, "charge_with_the_Fermi_level_at_mid_gap": {"HSE06": "0", "screened hybrid": "0", "r²SCAN+rVV10": "0", "rev-vdW-DF2": "0"}, "charges_stable_within_the_gap": {"HSE06": [1, 0, -1], "screened hybrid": [1, 0, -1]}, "charge_transition_levels": [{"transition": "(+1/0)", "from_the_vacuum_eV": {"HSE06": -5.75, "screened hybrid": -5.75, "r²SCAN+rVV10": -5.7, "rev-vdW-DF2": -5.66, "r²SCAN+rVV10 with spin–orbit coupling": -5.7}, "above_the_valence_band_eV": {"HSE06": 0.38, "screened hybrid": 0.69, "r²SCAN+rVV10": 0.25, "rev-vdW-DF2": 0.2, "r²SCAN+rVV10 with spin–orbit coupling": 0.05}, "below_the_conduction_band_eV": {"HSE06": 1.59, "screened hybrid": 1.78, "r²SCAN+rVV10": 1.32, "rev-vdW-DF2": 1.1, "r²SCAN+rVV10 with spin–orbit coupling": 1.34}}, {"transition": "(0/-1)", "from_the_vacuum_eV": {"HSE06": -4.66, "screened hybrid": -4.68, "r²SCAN+rVV10": -4.68, "rev-vdW-DF2": -4.75, "r²SCAN+rVV10 with spin–orbit coupling": -4.69}, "above_the_valence_band_eV": {"HSE06": 1.47, "screened hybrid": 1.76, "r²SCAN+rVV10": 1.27, "rev-vdW-DF2": 1.11, "r²SCAN+rVV10 with spin–orbit coupling": 1.06}, "below_the_conduction_band_eV": {"HSE06": 0.51, "screened hybrid": 0.71, "r²SCAN+rVV10": 0.3, "rev-vdW-DF2": 0.19, "r²SCAN+rVV10 with spin–orbit coupling": 0.34}}], "agreement_of_the_methods": "HSE06, r²SCAN+rVV10 and rev-vdW-DF2 agree on the sign of the formation energy from the elements, and span 0.10 eV, or 7% of the largest. HSE06, screened hybrid, r²SCAN+rVV10 and rev-vdW-DF2 agree on its charge at mid-gap. From the vacuum, the 4 functionals' (+1/0) levels span 0.09 eV, or 5% of HSE06's gap. From the vacuum, the 4 functionals' (0/-1) levels span 0.09 eV, or 5% of HSE06's gap.", "states": [{"charge": 1, "method": "HSE06", "net_spin_μB": 0, "structure": "One Pt lies 1.36 Å along the normal and 0.27 Å sideways from a site of Pt, with 1 B at 2.08 Å and 3 Se at 2.40 (×2) and 2.43 Å. From it, that site's other neighbours are 3 Se at 3.19 and 3.46 (×2) Å. One B lies 0.71 Å along the normal from a site of Pt, with 3 Se at 2.06 and 2.10 (×2) Å and 1 Pt at 2.08 Å. The sheet bends by 0.2 Å across the cell.", "Bader_charges_e": ["Pt -0.14", "B +0.84"], "one_electron_levels_in_the_gap_eV": {"HSE06": ["1.06: empty, 56% on Se, 43% on Pt", "1.91: empty, 56% on Se, 41% on Pt"], "r²SCAN+rVV10 with spin–orbit coupling": ["0.47 (×2): empty", "1.30 (×2): empty"]}, "charge_correction_eV": 0.73, "nearest_atoms": ["Pt 0.00 0.12 -1.47", "B 0.00 -0.12 0.59", "Se 0.00 1.85 1.21", "Se -1.72 -1.12 1.26", "Se 1.72 -1.12 1.26", "Se -2.26 0.92 -1.64", "Se 2.26 0.92 -1.64", "Se 0.00 -2.30 -1.62", "Pt -1.81 -3.25 -0.12", "Pt 1.81 -3.25 -0.12", "Pt -1.86 2.95 -0.14", "Pt 1.86 2.95 -0.14", "Pt 3.72 -0.15 0.01", "Pt -3.72 -0.15 0.01"], "next_states_found": [{"higher_by_eV": {"HSE06": 0.2}, "net_spin_μB": 2, "structure": "One Pt lies 1.43 Å along the normal from a site of Pt, with 1 B at 2.07 Å and 3 Se at 2.43 Å. From it, that site's other neighbours are 3 Se at 3.40 Å. One B lies 0.64 Å along the normal from a site of Pt, with 1 Pt at 2.07 Å and 3 Se at 2.09 Å."}]}, {"charge": 0, "method": "HSE06", "net_spin_μB": 1, "structure": "One Pt lies 1.47 Å along the normal and 0.20 Å sideways from a site of Pt, with 1 B at 2.05 Å and 3 Se at 2.42 (×2) and 2.48 Å. From it, that site's other neighbours are 3 Se at 3.30 and 3.46 (×2) Å. One B lies 0.57 Å along the normal from a site of Pt, with 1 Pt at 2.05 Å and 3 Se at 2.08 and 2.11 (×2) Å. The sheet bends by 0.2 Å across the cell.", "largest_moments_μB": ["Pt 0.40", "Se 0.23", "Se 0.06", "Se 0.06"], "Bader_charges_e": ["Pt -0.23", "B +0.88"], "one_electron_levels_in_the_gap_eV": {"HSE06": ["0.21: up, filled, 74% on Se, 26% on Pt", "0.45: up, filled, 64% on Se, 35% on Pt", "0.25: down, filled, 72% on Se, 27% on Pt", "1.50: down, empty, 53% on Se, 46% on Pt"], "r²SCAN+rVV10 with spin–orbit coupling": ["0.12: filled", "0.15: filled", "0.34: filled", "0.84: empty"]}, "nearest_atoms": ["Pt 0.00 0.08 -1.60", "B 0.00 -0.08 0.44", "Se 0.00 1.87 1.17", "Se -1.71 -1.08 1.18", "Se 1.71 -1.08 1.18", "Se 2.22 1.04 -1.66", "Se -2.22 1.04 -1.66", "Se 0.00 -2.40 -1.63", "Pt 1.81 -3.25 -0.11", "Pt -1.81 -3.25 -0.12", "Pt 1.86 3.01 -0.12", "Pt -1.86 3.01 -0.12", "Pt 3.69 -0.11 -0.05", "Pt -3.69 -0.11 -0.05"]}, {"charge": -1, "method": "HSE06", "net_spin_μB": 0, "structure": "One Pt lies 1.53 Å along the normal from a site of Pt, with 1 B at 2.02 Å and 3 Se at 2.44 Å. From it, that site's other neighbours are 3 Se at 3.43 Å. One B lies 0.49 Å along the normal from a site of Pt, with 1 Pt at 2.02 Å and 3 Se at 2.12 Å.", "Bader_charges_e": ["Pt -0.36", "B +0.91"], "one_electron_levels_in_the_gap_eV": {"HSE06": ["0.78 (×2): filled, 59% on Se, 40% on Pt"], "r²SCAN+rVV10 with spin–orbit coupling": ["0.58 (×2): filled", "0.62 (×2): filled"]}, "charge_correction_eV": 0.76, "nearest_atoms": ["Pt 0.00 0.00 -1.67", "B 0.00 0.00 0.35", "Se 0.00 1.96 1.15", "Se -1.70 -0.98 1.15", "Se 1.70 -0.98 1.15", "Se 2.11 1.22 -1.65", "Se 0.00 -2.44 -1.65", "Se -2.11 1.22 -1.65", "Pt -1.84 3.15 -0.09", "Pt 1.81 -3.17 -0.09", "Pt 3.65 0.02 -0.09", "Pt 1.84 3.15 -0.09", "Pt -1.81 -3.17 -0.09", "Pt -3.65 0.02 -0.09"]}], "lowest_neutral_shapes_of_the_search": [{"method": "r²SCAN+rVV10, roughly, in the small cell", "above_the_lowest_eV": 0.0, "net_spin_μB": 1, "structure": "One Pt lies 1.45 Å along the normal and 0.17 Å sideways from a site of Pt, with 1 B at 2.05 Å and 3 Se at 2.42 (×2) and 2.47 Å. From it, that site's other neighbours are 3 Se at 3.33, 3.44 and 3.48 Å. One B lies 0.60 Å along the normal from a site of Pt, with 1 Pt at 2.05 Å and 3 Se at 2.08, 2.11 and 2.13 Å."}, {"method": "r²SCAN+rVV10, roughly, in the small cell", "above_the_lowest_eV": 0.79, "net_spin_μB": 1, "structure": "One Pt lies 1.22 Å along the normal and 0.82 Å sideways from a site of Pt, with 1 B at 2.02 Å and 3 Se at 2.37 (×2) and 2.60 Å. From it, that site's other neighbours are 3 Se at 3.10 and 3.54 (×2) Å. One B lies 0.06 Å along the normal and 0.73 Å sideways from a site of Pt, with 1 Pt at 2.02 Å and 3 Se at 2.06, 2.09 and 2.11 Å."}, {"method": "r²SCAN+rVV10, roughly, in the small cell", "above_the_lowest_eV": 0.98, "net_spin_μB": 1, "structure": "One Pt lies 0.58 Å along the normal and 1.22 Å sideways from a site of Pt, with 1 B at 2.02 Å, 3 Se at 2.40 (×2) and 2.47 Å and 2 Pt at 2.82 and 2.85 Å. From it, that site's other neighbours are 3 Se at 3.40 (×2) and 3.46 Å. One B lies 0.15 Å along the normal and 0.67 Å sideways from a site of Pt, with 1 Pt at 2.02 Å and 3 Se at 2.08 (×2) and 2.09 Å."}, {"method": "r²SCAN+rVV10, roughly, in the small cell", "above_the_lowest_eV": 1.18, "net_spin_μB": 1, "structure": "One Pt lies 0.18 Å along the normal and 1.30 Å sideways from a site of Pt, with 1 B at 2.04 Å, 3 Se at 2.37 and 2.43 (×2) Å and 2 Pt at 2.67 and 2.84 Å. From it, that site's other neighbours are 3 Se at 3.33, 3.39 and 3.54 Å. One B lies 0.30 Å along the normal and 0.68 Å sideways from a site of Pt, with 1 Pt at 2.04 Å and 3 Se at 2.08 (×2) and 2.10 Å. Of the host's atoms, these have drawn apart: Pt–Se from 2.51 to 3.26 Å."}], "run_times": ["r²SCAN+rVV10 single point in our DFT code (36 atoms): 16 s on 4 vCPUs (AMD EPYC).", "r²SCAN+rVV10 rough relaxations of the search, up to eight in turn, in our DFT code, 17 runs (37 atoms): 58 to 1,157 s each on 4 vCPUs (AMD EPYC 9755).", "relaxations with a learned potential, and not DFT (37 atoms): 16 s on one shared H100.", "relaxations with the learned potential PET-MAD, and not DFT (37 atoms): 108 s on 16 vCPUs (AMD EPYC).", "r²SCAN+rVV10 single point in our DFT code, 5 runs (75 to 76 atoms): 33 to 185 s each on 16 vCPUs (AMD EPYC, Intel Xeon 6975P-C).", "r²SCAN+rVV10 relaxation in our DFT code, 8 runs (76 atoms): 111 to 235 s each on 16 vCPUs (AMD EPYC 9755, Intel Xeon 6975P-C).", "HSE06 single point in our DFT code (75 atoms): 15 s on one H200.", "HSE06 relaxation in our DFT code, 9 runs (76 atoms): 12 to 37 s each on one H100.", "HSE06 search for a lower electronic state in our DFT code, 3 runs (76 atoms): 24 to 41 s each on one H100.", "r²SCAN+rVV10 search for a lower electronic state in our DFT code, 3 runs (76 atoms): 276 to 537 s each on 16 vCPUs (AMD EPYC 9755, Intel Xeon 6975P-C).", "screened hybrid single point in our DFT code (75 atoms): 23 s on one H200.", "screened hybrid single point with a search for a lower electronic state in our DFT code, 3 runs (76 atoms): 42 to 80 s each on one H100.", "rev-vdW-DF2 single point in our DFT code (75 atoms): 21 s on 16 vCPUs (AMD EPYC).", "rev-vdW-DF2 relaxation with a search for a lower electronic state in our DFT code, 3 runs (76 atoms): 55 to 165 s each on 16 vCPUs (AMD EPYC 9755, Intel Xeon 6975P-C).", "r²SCAN+rVV10 spin–orbit single point in our DFT code (75 atoms): 12 s on one H100.", "r²SCAN+rVV10 spin–orbit single point with a search for a lower electronic state in our DFT code, 3 runs (76 atoms): 19 to 30 s each on one H100."]}